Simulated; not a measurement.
{"formula": "RbNa2BO3", "space_group": "Pmmn", "property": "point defect", "of": {"defect": "Pr on Na's site"}, "method": {"name": "r²SCAN supercell at one k-point, searched from several starting structures in PBEsol, corrected for its size, and set against HSE06's band edges, with the 4f electrons of Pr held in the core, as many as Pr³⁺ has", "program": "VASP 6.6.1, with our DFT code for the band edges and the permittivity, our DFT code for the search for higher spins, and pydefect 0.10.1 for the correction", "known_error": "This sort of defect wasn't checked systematically, but donors' levels deeper than 0.1 eV were 0.4 eV from measured ones on average, and anion vacancies' 0.6 eV; any level at which the 4f shell of Pr gains or loses an electron is missing, and so is any charge that needs one; formation energies were 0.5 eV off for Schottky and Frenkel pairs, nearly all in halides, and a like calculation of neutral oxygen vacancies was 0.8 eV off."}, "notes": ["Charges from +2 to 0 were calculated, in a supercell of 56 atoms whose images lie 10.0 Å apart. There, at one mean-value k-point, away from Γ, VASP relaxed eleven defect structures with PBEsol, and then, with r²SCAN, the best at each charge that the defect held. A relaxation stops, often at its first step in the second functional, once it is predicted to gain under 4 meV more in the first or 8 meV in the second, and that gain is counted. One that runs out of steps may have up to 50 meV left. The size correction (after Kumagai and Oba) uses a static permittivity of 6.0 to 7.1 by axis.", "The competing phases have Pr only as trivalent, so a real phase with another valence could raise the defect's least cost.", "The remaining notes are on the crystal's structure and ground state.", "The gap in r²SCAN is typically 20 to 30% too narrow, by our tests."], "caution": "Some of these results are doubtful; see the notes after them.", "structure": {"origin_choice": 2, "cell": {"a": 5.668, "b": 6.084, "c": 5.526}, "sites": [["Rb", "2a", 0.25, 0.25, 0.1104], ["Na", "4e", 0.25, 0.5187, 0.6343], ["B", "2b", 0.25, 0.75, 0.2133], ["O", "2b", 0.25, 0.75, 0.9639], ["O", "4f", 0.5398, 0.25, 0.655]], "relaxed_in": "r²SCAN", "starting_structure": "a measured one from the Crystallography Open Database"}, "values": {"host_band_gap_eV": 4.85, "stable_charges": [2, 1, 0], "further_charges_may_be_stable": true, "transition_levels": [{"charges": "+2/+1", "above_valence_band_eV": 3.56, "below_conduction_band_eV": 1.29}, {"charges": "+1/0", "above_valence_band_eV": 4.46, "below_conduction_band_eV": 0.39}], "formation_energy_with_fermi_level_at_valence_band_top_eV": {"+2": -3.61, "+1": -0.05, "0": 4.42}, "formation_energy_with_fermi_level_in_mid_gap_eV": 1.25, "growth_for_these_energies": {"favours_the_defect": "most", "chemical_potentials_from_elements_at_0_K_eV": {"Pr": -1.77, "Na": -0.01}, "in_equilibrium_with": ["elemental Rb", "solid Na₃Pr(BO₃)₂"]}, "unpaired_electrons_outside_4f_shells": {"+2": 0, "+1": 1, "0": 2}, "capture_of_a_carrier": {"charge_before": 1, "captures": "hole", "zero_phonon_line_eV": 3.56, "relaxation_energy_eV": 1.07, "mean_phonon_energy_meV": 57, "huang_rhys_factor": 18.7, "classical_barrier_to_nonradiative_capture_eV": 1.45, "emission_peak_if_radiative_eV": 2.49, "emission_width_at_300_K_eV": 0.65}}, "ground_state": {"method": "r²SCAN", "program": "our DFT code", "energy_above_hull_meV_per_atom": 0, "magnetic_order": "none"}, "notes_on_the_results": {"notes": ["Aligned by the mean electrostatic potential, HSE06's valence-band top lies 0.83 eV below r²SCAN's, and its conduction-band bottom 0.16 eV above r²SCAN's, whose gap is 3.86 eV with the supercell's settings. Unless it is said below, a deep level stays put while those edges move, so its depth changes by that edge's shift.", "At a charge of +2, it has 5 O at 2.25 to 2.40 Å and 1 B at 2.80 Å, where Na had 5 O at 2.30 to 2.44 Å and 1 B at 2.72 Å. At a charge of +1, with one unpaired electron and 57% of the atoms' spin on one Pr, it has 5 O at 2.25 to 2.47 Å and 1 B at 2.86 Å, where Na had 5 O at 2.30 to 2.44 Å and 1 B at 2.72 Å. At a charge of 0, with two unpaired electrons and 52% of the atoms' spin on one Pr, it has 5 O at 2.44 to 2.71 Å and 1 B at 2.85 Å, where Na had 5 O at 2.30 to 2.44 Å and 1 B at 2.72 Å.", "Where a closed shell's last filled and first empty orbitals lay close in energy and were at least partly localised, our DFT code relaxed it in r²SCAN both without spin and as a triplet. For the charge of 0, where they lay 0.77 eV apart, the triplet was then relaxed in VASP too, and there it lies 0.19 eV lower than the closed shell, and so takes its place. No state with opposed spins and no net moment was sought.", "At a charge of +1 the defect can capture a hole from the valence-band top, which frees 3.56 eV. The atoms then move, by 2.6 amu^½ Å in mass-weighted distance, and give 1.07 eV to phonons, so the emission peaks at 2.49 eV. Of that relaxation, 0.43 eV is the correction for the cell's size, mostly for the ions' polarisation beyond it. The motion and its forces are only those within the cell. By the forces that set off that motion, the phonons' mean energy is 57 meV, and so the Huang–Rhys factor is 19. That makes the band 0.58 eV wide at half its height in the cold, and 0.65 eV at 300 K. The two states' parabolas cross 1.4 eV up, which is the classical barrier to capture without light. Any error in HSE06's gap passes into these energies. Stiff modes rule the phonons' mean energy, so the Huang–Rhys factor is a lower bound. This isn't the light of a transition within Pr's own d or f shells, which wasn't calculated. The hole is taken from its band's edge, though by this method it first traps itself in this crystal, by 0.66 eV, which would lower the zero-phonon line by as much. In our tests in GaN, this method's emission peaks were 0.15 to 0.9 eV too low.", "The 4f electrons of Pr are held in the core, so any band edge, level or trapping that they would bring is left out. No run was made at a negative charge, since the search stops where PBEsol shows no level of the defect's own for more electrons, so such a state isn't ruled out.", "O₂ is taken as no richer than at 1000 K and 1 bar, and all else is at 0 K. With the Fermi level less than 1.80 eV above the valence-band top its energy is below zero, so it would form until it had pushed the Fermi level back.", "The size correction reaches 1.7 eV, so the energy at a charge of +2 is less sure. Each charge's spin was chosen at a k-point that splits degenerate levels, and in PBEsol unless another came close there or a triplet was run as above, so a higher one may be the true one. Only the nearest neighbours are listed, so longer bonds may be left out. HSE06 often makes so wide a gap too narrow, by a few tenths of an eV or, in the widest, by over 2 eV, so levels may lie further from one edge or both than is given, and one just inside the true gap may be missed. The edges' error also passes into the formation energies of charged states, and of those with a shallow or localised carrier."]}, "run_times": {"this_property": ["Our DFT code, r²SCAN single point (14 atoms, 54 k-points): 8 s on 4 vCPUs (AMD EPYC).", "Our DFT code, HSE06 single point (14 atoms, 36 k-points): 22 s on 16 vCPUs (AMD EPYC).", "Our DFT code, r²SCAN single point with band energies (14 atoms, 108 k-points, bands at 4 k-points): 9 s on 4 vCPUs (AMD EPYC).", "Our DFT code, r²SCAN DFPT Γ-point phonons, permittivity and Born charges with their ground state (14 atoms, 54 k-points, further k-points of its own for the field's response): 25 s on 16 vCPUs (AMD EPYC).", "pydefect, finite-size charge corrections, 10 runs: 2 to 3 s each on 4 vCPUs (AMD EPYC), summing to 23 s.", "Our DFT code, r²SCAN relaxation of a supercell's atoms, to compare its spins, 2 runs (56 atoms, 1 k-point): 2.0 min (3 steps) and 7.3 min (spin-polarised, 5 steps) on 4 vCPUs (Intel Xeon).", "Its runs, timed or not, include those on the perfect crystal, and any on an element, but not those behind its hull of competing phases."]}}